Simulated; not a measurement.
{"formula": "Sn2SbTe", "space_group": "I4_1/amd", "property": "electric field gradients and quadrupole couplings", "method": {"name": "r²SCAN+rVV10", "program": "dft", "known_error": "In our tests on 74 crystals, 83 quadrupole couplings of various elements lay typically 10% from the measured ones, and within 25% four times in five, though small ones can be far off."}, "notes": ["The gradients are for atoms at rest. Vzz is the tensor's principal value of largest size. A coupling is the size of eQVzz/h, for the isotope's tabulated quadrupole moment Q (Stone, IAEA, INDC(NDS)-0833, 2021).", "Spin–orbit coupling is left out, which can move the gradients at and beside Sn, Sb and Te. In our tests it moved some heavy elements' by next to nothing, and Bi's in Bi₂Se₃ by over half."], "caution": "Some of these results are doubtful; see the notes after them.", "values": {"sites": {"Sn": {"Vzz_1e21_V_per_m2": -8.03, "asymmetry": 0.77}, "Sb": {"Vzz_1e21_V_per_m2": -9.54, "asymmetry": 0.0, "Vzz_axis": "along c (towards a neighbouring Sn)", "isotope": "121Sb", "quadrupole_coupling_size_MHz": 125, "highest_NQR_line_MHz": 37.6}, "Te": {"Vzz_1e21_V_per_m2": -7.24, "asymmetry": 0.0}}}, "structure": {"origin_choice": 2, "cell": {"a": 6.163, "c": 12.541}, "sites": [["Sn", "8e", 0, 0.25, 0.1175], ["Sb", "4a", 0, 0.75, 0.125], ["Te", "4b", 0, 0.25, 0.375]], "relaxed_in": "r²SCAN+rVV10", "starting_structure": "a calculated one from the Alexandria database"}, "ground_state": {"method": "r²SCAN+rVV10", "program": "dft", "energy_above_hull_meV_per_atom": 24, "magnetic_order": "none"}, "notes_on_the_results": {"notes": ["At Sb, a coarser mesh of k-points changes the gradient by 14%.", "By Löwdin's projections, Sb's p orbital along the axis of Vzz holds 1.17 electrons, and the two across it 1.11 each on average. These counts move charge from anions to cations, so they compare only between sites with like neighbours, and to about 0.03 electron. In our tests an imbalance of under 0.2 electron followed the gradient poorly.", "At Sn and Te, a coarser mesh of k-points may change the gradient by up to a quarter, or by 0.04 × 10²¹ V/m² where it is small."]}, "run_times": {"this_property": ["r²SCAN+rVV10 single point with electric field gradients, 2 runs (8 atoms): 10 s (864 k-points) and 16 s (2,025 k-points) on 16 vCPUs (AMD EPYC).", "r²SCAN+rVV10 single point (8 atoms, 392 k-points): 18 s on 4 vCPUs (AMD EPYC).", "Together these used 8.1 vCPU-minutes."]}}